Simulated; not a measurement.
{"formula": "ZrPd9Ga2", "space_group": "P4/mmm", "property": "orbital make-up of the electronic states", "method": {"name": "r²SCAN, with Löwdin's projections of the states", "program": "our DFT code", "known_error": "In our tests on 61 crystals, our DFT code and VASP agreed within 0.05 eV on a centre and 1 point on a share nine times in ten, but another choice of orbitals often changes a share by 10 to 60% of itself, and typically moves a centre by 0.1 eV, or by 0.3 for an early metal's d and 0.7 for a metal's p."}, "notes": ["Our DFT code projects the states on free atoms' orbitals, made orthogonal by Löwdin's method, and our own script averages over energy, so counts and shares are approximate.", "A shell's centre is the mean energy of the middle 80% of its filled states, over all its element's atoms, and its marks are the means around their 10% and 90% points. Its count includes its share of the bonds, so a formally empty shell has one too.", "Energies are from the Fermi level, and states are counted down to −12 eV, or −17 for Zr 4d, Ga 4s and Ga 4p. A shell may have gaps between its marks, so its centre is a mean and needn't be a level. Weight in a distant band can pull a mark far out, and the centre too.", "Densities of states are of both spins, and are converged to about 5%, except beside narrow peaks and in dips. Those at the Fermi level are averaged over about 0.1 eV, so beside a steep edge they take in its tail.", "The rest of the states lies in shells that aren't named, such as most elements' outer s, or in no orbital, as between the atoms. Most metals' empty p shells aren't projected on, so their neighbours' counts and shares take in part of that weight."], "values": {"filled_shells": {"Zr 4d": {"electrons_per_atom": 2.8, "centre_eV": -3.04, "lower_mark_eV": -5.0, "upper_mark_eV": -0.7}, "Pd 4d": {"electrons_per_atom": 9.3, "centre_eV": -2.78, "lower_mark_eV": -4.7, "upper_mark_eV": -0.9}, "Ga 4s": {"electrons_per_atom": 1.3, "centre_eV": -6.16, "lower_mark_eV": -8.3, "upper_mark_eV": -0.6}, "Ga 4p": {"electrons_per_atom": 1.9, "centre_eV": -3.78, "lower_mark_eV": -5.7, "upper_mark_eV": -1.1}}, "states_at_the_fermi_level_per_eV_per_atom": 0.54, "mean_states_per_eV_per_atom_in_ranges_from_the_fermi_level": {"−1.5 to 0 eV": 1.14, "−0.3 to 0 eV": 0.85, "0 to 0.3 eV": 0.3, "0 to 1.5 eV": 0.22}, "shares_at_the_fermi_level_percent": {"Pd 4d": 77, "Zr 4d": 5, "Ga 4p": 4, "Ga 4s": 3, "the rest": 11}, "states_at_the_fermi_level_per_eV_per_atom_of_its_element": {"Zr 4d": 0.31, "Pd 4d": 0.55, "Ga 4s": 0.11, "Ga 4p": 0.13}}, "structure": {"cell": {"a": 3.958, "c": 11.586}, "sites": [["Zr", "1a", 0, 0, 0], ["Pd", "1c", 0.5, 0.5, 0], ["Pd", "2e", 0, 0.5, 0.5], ["Pd", "2h", 0.5, 0.5, 0.3356], ["Pd", "4i", 0, 0.5, 0.1722], ["Ga", "2g", 0, 0, 0.3419]], "relaxed_in": "r²SCAN", "starting_structure": "a calculated one from the Alexandria database"}, "ground_state": {"method": "r²SCAN", "program": "our DFT code", "energy_above_hull_meV_per_atom": 23, "magnetic_order": "none"}, "notes_on_the_results": {"notes": ["Within 1.5 eV of the Fermi level the density of states, per eV and atom and averaged over about 0.1 eV, is highest (1.84) at the lower end of that range. Within 1.5 eV of the Fermi level it is lowest (0.14) at +0.45 eV."]}, "run_times": {"this_property": ["Our DFT code, r²SCAN single point with density of states (12 atoms, 243 k-points, 1,734-point k-mesh for the density of states): 24 s on 16 vCPUs (AMD EPYC)."]}}